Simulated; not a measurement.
{"formula": "Fe5Rh6Cu", "space_group": "Cmmm", "property": "magnetic ground state among collinear orders", "method": {"name": "r²SCAN", "program": "dft", "known_error": "On metals of V to Ni other than oxides and halides in our tests, it told rightly whether a magnet has a net moment or is an antiferromagnet in 82 of 96, made strong magnets' net moments 14% too large on average, and gave moments to 13 of 22 that have no magnetic order. Its competing phases and elements may have used any of our builds. Put on one zero, their energies agreed within 0.13 meV per atom in nine of ten, but about one magnetic run in fifty ended in another state."}, "notes": ["The moments are spins alone, and a site's is that within a sphere whose radius is about 0.4 of its atom's shortest bond.", "A label such as Fe1 counts that element's sites, in the structure's order.", "Moments that are too large can reverse the polarisation's sign, as they do in iron.", "In our tests r²SCAN made most magnetic metals' net moments too large, a few by over half. A weak moment can be several times too large, and even a large one may not be real."], "caution": "Some of these results are doubtful; see the notes after them.", "structure": {"cell": {"a": 4.226, "b": 12.66, "c": 5.969}, "sites": [["Fe", "2a", 0, 0, 0], ["Fe", "4i", 0, 0.3326, 0], ["Fe", "4j", 0, 0.3381, 0.5], ["Rh", "4l", 0, 0.5, 0.2446], ["Rh", "8n", 0, 0.1692, 0.2495], ["Cu", "2d", 0, 0, 0.5]], "relaxed_in": "r²SCAN", "starting_structure": "a calculated one from the Alexandria database"}, "values": {"magnetic_order": "ferromagnetic", "kind_of_order_is_decided_in_this_method": true, "net_moment_μB_per_formula_unit": 22.82, "magnetisation_T": 1.67, "site_moments_μB": {"Fe1": 3.44, "Fe2": 3.46, "Fe3": 3.46, "Rh1": 0.99, "Rh2": 1.05, "Cu": 0.04}, "spin_polarisation_at_fermi_level_percent": -7, "list_of_orders": [{"order": "parallel spins", "energy_meV_per_magnetic_atom": 0}, {"order": "spins opposed in none of the Fe2–Fe2 pairs at 2.97 Å, half of the Fe2–Fe3 pairs at 2.99 Å and none of the Fe1–Fe2 pairs at 2.99 Å", "energy_meV_per_magnetic_atom": 134}, {"order": "spins opposed in 1/4 of the Fe2–Fe2 pairs at 2.97 Å, none of the Fe2–Fe3 pairs at 2.99 Å and 1/4 of the Fe1–Fe2 pairs at 2.99 Å", "energy_meV_per_magnetic_atom": 140}, {"order": "spins opposed in all of the Fe2–Fe2 pairs at 2.97 Å, all of the Fe2–Fe3 pairs at 2.99 Å and all of the Fe1–Fe2 pairs at 2.99 Å", "energy_meV_per_magnetic_atom": 158}]}, "ground_state": {"method": "r²SCAN", "program": "dft", "energy_above_hull_meV_per_atom": 0}, "notes_on_the_results": {"notes": ["By their coarse meshes of k-points, the list's energies can be several meV off.", "The polarisation is averaged over about 0.1 eV, and is negative since it favours the minority spin.", "This is the lowest state found from 29 collinear starts. The list's distances and energies, per Fe, are from rougher runs with fewer k-points, on the structure relaxed from parallel spins. With the two compared states relaxed and with the full k-points, the best other state lies 125 meV per Fe higher. The list leaves out further states, from +147 up.", "The ground state leaves out spin–orbit coupling, which is strong on Rh, and can change or remove the moments, and with them the order and any gap."]}}